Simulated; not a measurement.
{"formula": "La2AuGa3", "space_group": "Fmmm", "property": "Bader charges", "method": {"name": "r²SCAN, with Bader's analysis of the density", "program": "our DFT code", "known_error": "In our tests on over 100 crystals, our DFT code's and VASP's mean charges of an element differed by 0.01 e in the median, and by about 0.3 e at most, in perchlorates, where our DFT code's match a calculation with all the electrons."}, "notes": ["Sites are numbered by element in the order of the structure's list, and are given only where an element's atoms differ by 0.05 e or more.", "A Bader charge is not an oxidation state: in a salt it's usually smaller, and in an alloy it also counts how the atoms share the space.", "Our own script averages the atoms' charges, and gives any maximum of the density on a bond between two like atoms of a non-metal or metalloid to those atoms.", "Electrons between the atoms, as in an electride, count as an atom's unless the density has a maximum there.", "The values leave out spin–orbit coupling."], "values": {"mean_charges_e": {"La": 1.54, "Au": -1.28, "Ga": -0.6}, "charges_of_unlike_sites_e": {"La1": 1.58, "La2": 1.5}, "mean_basin_volumes_Å3": {"La": 23.4, "Au": 28.5, "Ga": 23.0}}, "structure": {"cell": {"a": 8.478, "b": 8.876, "c": 15.341}, "sites": [["La", "8f", 0.25, 0.25, 0.25], ["La", "8g", 0.2375, 0, 0], ["Au", "8i", 0, 0, 0.168], ["Ga", "8i", 0, 0, 0.3378], ["Ga", "16m", 0, 0.2424, 0.4185]], "relaxed_in": "r²SCAN", "starting_structure": "a calculated one from the Alexandria database"}, "ground_state": {"method": "r²SCAN", "program": "our DFT code", "energy_above_hull_meV_per_atom": 37, "magnetic_order": "none"}, "run_times": {"this_property": ["Our DFT code, r²SCAN single point with Bader charges (12 atoms, 360 k-points): 23 s on 16 vCPUs (Intel Xeon)."]}}